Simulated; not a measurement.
{"formula": "C7H14AgF3O3S4Si", "space_group": "P2_1", "property": "spin–orbit splittings at the band edges", "method": {"name": "r²SCAN with spin–orbit coupling", "program": "dft", "known_error": "In our tests on 11 semiconductors with no atom heavier than tellurium, r²SCAN's split-off energies were typically 5% under the measured ones (in Carrier and Wei, arXiv:cond-mat/0403409), while its gaps are usually too narrow, and its spin splittings have had only one test against measurement (Sakano et al., arXiv:1205.3005)."}, "notes": ["The bands, and so the gap, were made self-consistent with spin–orbit coupling, with no atom moved.", "Coordinates of k are in the reciprocal axes of the conventional cell.", "The remaining notes are on the crystal's structure and ground state.", "r²SCAN+rVV10 puts Cu's and Ag's filled d levels too high, so such a compound's gap is typically 0.6 to 1.1 eV too narrow, and can close."], "structure": {"cell": {"a": 6.582, "b": 8.467, "c": 13.326, "beta": 92.42}, "sites": [["Ag", "2a", 0.2177, -0.0059, 0.0885], ["H", "2a", 0.0151, 0.8913, 0.5428], ["H", "2a", 0.0192, 0.6243, 0.2747], ["H", "2a", 0.0944, 0.2225, 0.515], ["H", "2a", 0.0987, 0.5012, 0.1087], ["H", "2a", 0.1615, 0.4125, 0.5603], ["H", "2a", 0.1587, 0.1135, 0.322], ["H", "2a", 0.2693, 0.5823, 0.0217], ["H", "2a", 0.2817, 0.1341, 0.8705], ["H", "2a", 0.345, 0.5846, 0.4426], ["H", "2a", 0.3499, 0.3143, 0.9318], ["H", "2a", 0.3412, 0.0898, 0.4218], ["H", "2a", 0.3964, 0.0269, 0.3004], ["H", "2a", 0.5154, 0.7067, 0.3786], ["H", "2a", 0.4509, 0.7541, 0.5024], ["Si", "2a", 0.1783, 0.8346, 0.3832], ["C", "2a", 0.0357, 0.3407, 0.5295], ["C", "2a", 0.073, 0.7442, 0.2597], ["C", "2a", 0.1546, 0.6099, 0.0758], ["C", "2a", 0.2249, 0.2476, 0.8957], ["C", "2a", 0.275, 0.8171, 0.7479], ["C", "2a", 0.2753, 0.0344, 0.3539], ["C", "2a", 0.3916, 0.7068, 0.4307], ["O", "2a", 0.3411, 0.3168, 0.1944], ["O", "2a", 0.4099, 0.8972, 0.9275], ["O", "2a", 0.4372, 0.6197, 0.8788], ["S", "2a", 0.0456, 0.2139, 0.994], ["S", "2a", 0.1332, 0.3649, 0.7904], ["S", "2a", 0.2785, 0.7263, 0.1739], ["S", "2a", 0.4679, 0.7848, 0.851], ["F", "2a", 0.0865, 0.8087, 0.781], ["F", "2a", 0.2987, 0.9613, 0.7075], ["F", "2a", 0.2919, 0.7104, 0.6749]], "relaxed_in": "r²SCAN+rVV10", "starting_structure": "a measured one from the Crystallography Open Database"}, "values": {"r²SCAN_gap_without_the_coupling_eV": 3.69, "r²SCAN_gap_with_the_coupling_eV": 3.68, "valence_top_at": "Γ", "conduction_bottom_at": "near k = (0.46, 0, −0.25)", "valence_spin_splitting_meV": 0, "valence_spin_splitting_coefficient_α_eV_Å": "under 0.05", "conduction_spin_splitting_meV": 2}, "ground_state": {"method": "r²SCAN+rVV10", "program": "dft", "energy_above_hull_meV_per_atom": 321, "magnetic_order": "none"}, "notes_on_the_results": {"notes": ["Without the coupling, the conduction edge at the zone-boundary point k = (0.5, 0, 0) has three levels within 197 meV. With it, the second pair of levels there lies 107 meV higher than the first, and the third 197 meV higher. The closest fit to one threefold level has a split-off energy of under 1 meV. That doesn't count as a value, since unrelated levels can fit so small an energy by chance.", "Without the coupling, the valence edge isn't a threefold level that lies clear of the other bands, so it gets no split-off energy.", "Spins at the valence edge: the band's two branches lie within 1 meV of each other. Near Γ they have no splitting that is linear in k, or one with a coefficient under 0.05 eV Å. The fit gives about 0.024, which is too small to be resolved here.", "Spins at the conduction edge: the band's two branches lie 1.5 meV apart. The edge lies 0.123 Å⁻¹ from the zone-boundary point k = (0.5, 0, −0.5), where time reversal makes them meet, and 6.0 meV lower than the band there. That is more than the splitting, so the edge has been moved by something else, and no linear coefficient describes it.", "The remaining notes are on the crystal's structure and ground state.", "Its volume ends 7% smaller than in the measured structure from which it began. The calculation leaves out thermal and zero-point expansion."]}, "run_times": {"this_property": ["r²SCAN single point, 2 runs (66 atoms): 10 s (18 k-points) and 29 s (48 k-points) on 16 vCPUs (AMD EPYC).", "r²SCAN single point with band energies, 3 runs (66 atoms, 18 k-points): from 22 s (bands at 10 k-points) to 41 s (bands at 42 k-points) on 16 vCPUs (AMD EPYC), summing to 94 s.", "r²SCAN+SOC single point with band energies (66 atoms, 18 k-points, with a search for the band edges over many further k-points): 4.3 min on 16 vCPUs (AMD EPYC).", "Together these used 1.7 vCPU-hours."]}}